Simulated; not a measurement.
{"formula": "MgSnBr4", "space_group": "P2/m", "property": "relaxed structure and formation energy", "method": {"name": "r²SCAN+rVV10", "program": "dft", "known_error": "On layered crystals in our tests, it missed measured formation enthalpies by 0.08 eV per atom and volumes by 1.9% on average. Its competing phases and elements may have used any of our builds. Put on one zero, their energies agreed within 0.13 meV per atom in nine of ten, but about one magnetic run in fifty ended in another state."}, "notes": ["A learned potential took the relaxation's first steps, and DFT finished it. No distortion of lower symmetry was looked for, except any that an order of spins or orbitals brings, so the crystal may be unstable against one.", "The values with spin–orbit coupling rest on a further run, with no atom moved. All the others leave it out.", "The hull is built from a list of measured and predicted phases of these elements, in the same method. Most of those were relaxed by a learned potential and then loosely by DFT, which in a few left the potential's cell as it was.", "A label such as Br1 counts that element's sites, in the structure's order.", "The formation energy is relative to hcp Mg, grey Sn and solid Br₂.", "Our list of phases has no other structure of this formula, so none was compared.", "The gap of a halide in r²SCAN+rVV10 is typically 25 to 35% too narrow, by our tests."], "structure": {"cell": {"a": 6.26, "b": 3.987, "c": 7.261, "beta": 92.03}, "sites": [["Mg", "1a", 0, 0, 0], ["Sn", "1f", 0, 0.5, 0.5], ["Br", "2m", 0.2607, 0, 0.3038], ["Br", "2n", 0.2387, 0.5, 0.8606]], "relaxed_in": "r²SCAN+rVV10", "before_relaxation": {"source": "a calculated one from the Alexandria database", "space_group": "P2/m", "cell": {"a": 6.987, "b": 4.07, "c": 7.343, "beta": 92.31}, "sites": [["Mg", "1a", 0, 0, 0], ["Sn", "1f", 0, 0.5, 0.5], ["Br", "2m", 0.2319, 0, 0.3049], ["Br", "2n", 0.2164, 0.5, 0.8627]]}}, "values": {"formation_energy_eV_per_atom": -1.224, "energy_above_hull_meV_per_atom": 47, "cohesive_energy_eV_per_atom": 3.09, "band_gap_eV": 2.64, "gap_is_direct": false, "least_direct_gap_eV": 3.29, "density_g_per_cm3": 4.24, "volume_Å3_per_atom": 30.18, "magnetic_order": "none", "formation_energy_with_spin_orbit_eV_per_atom": -1.216, "band_gap_with_spin_orbit_eV": 2.58, "least_direct_gap_with_spin_orbit_eV": 3.23, "dimensions_of_bonding": 2, "is_polar": false, "nearest_neighbours_Å": {"Mg–Br": 2.7, "Sn–Br": 2.97}, "neighbours": {"Mg": "6 Br (2 at 2.70 and 4 at 2.71 Å) [MgBr₆ octahedron, angles 85 to 95°]", "Sn": "6 Br at 2.97 Å [SnBr₆ octahedron, angles 81 to 99°]", "Br1": "1 Mg at 2.70 Å and 2 Sn at 2.97 Å", "Br2": "2 Mg at 2.71 Å and 1 Sn at 2.97 Å"}, "shortest_distances_of_other_pairs_Å": {"Mg–Mg": 3.99, "Sn–Sn": 3.99}, "lowest_mixture_of_other_formulas": [{"formula": "MgBr2", "space_group": "P-3m1", "share_of_atoms": 0.5, "formation_energy_eV_per_atom": -1.71, "structure_is_from": "the Materials Project"}, {"formula": "SnBr2", "space_group": "Pnma", "share_of_atoms": 0.5, "formation_energy_eV_per_atom": -0.832, "structure_is_from": "the Materials Project"}], "energy_above_that_mixture_meV_per_atom": 47}, "notes_on_the_results": {"notes": ["Through its 6 Br, Mg shares edges with 2 Mg and 4 Sn. Through its 6 Br, Sn shares edges with 4 Mg and 2 Sn.", "The strongest bonds, judged by their lengths, form layers, and the shortest contact between those is Br–Br at 3.79 Å.", "No moments survive from a start with parallel spins.", "The band gap is indirect, from the zone-boundary point k = (0, 0, 0.5) to the zone-boundary point k = (0.5, 0, 0). The least direct gap lies at the zone-boundary point k = (0.5, 0, 0). Here k is in the reciprocal axes of the conventional cell."]}, "run_times": {"relaxation_and_ground_state": ["The learned potential PET-MAD, first guess at the structure, which DFT may not use (6 atoms): 11 s on 4 vCPUs (AMD EPYC).", "r²SCAN+rVV10 single point, 2 runs (6 atoms): 9 s (40 k-points) and 23 s (48 k-points, spin-polarised) on 4 vCPUs (Intel Xeon).", "r²SCAN+rVV10 relaxation (6 atoms, 48 k-points, 6 steps): 20 s on 4 vCPUs (Intel Xeon).", "r²SCAN+rVV10 relaxation (6 atoms, 210 k-points, 4 steps): 13 s on 16 vCPUs (Intel Xeon).", "r²SCAN+rVV10 single point with band energies, 2 runs (6 atoms, 48 k-points): 11 s (bands at 22 k-points) and 17 s (bands at 119 k-points) on 4 vCPUs (Intel Xeon).", "r²SCAN+rVV10+SOC single point with band energies (6 atoms, 40 k-points, bands at 14 k-points): 8 s on 16 vCPUs (Intel Xeon).", "Together these used 12 vCPU-minutes."]}}